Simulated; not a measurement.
{"formula": "Zr6CuGa2", "space_group": "P-62m", "property": "relaxed structure and formation energy", "method": {"name": "r²SCAN", "program": "dft", "known_error": "On alloys and other crystals with few anions or none in our tests, it missed measured formation enthalpies by 0.05 eV per atom and volumes by 1.5% on average. Its competing phases and elements may have used any of our builds. Put on one zero, their energies agreed within 0.13 meV per atom in nine of ten, but about one magnetic run in fifty ended in another state."}, "notes": ["A learned potential took the relaxation's first steps, and DFT finished it. No distortion of lower symmetry was looked for, except any that an order of spins or orbitals brings, so the crystal may be unstable against one.", "The hull is built from a list of measured and predicted phases of these elements, in the same method. Most of those were relaxed by a learned potential and then loosely by DFT, which in a few left the potential's cell as it was.", "In our tests the cohesive energies of 22 transition metals missed by 0.4 eV per atom on average, and a compound carries its elements' errors in proportion.", "The states at the Fermi level are averaged over about 0.1 eV.", "A label such as Zr1 counts that element's sites, in the structure's order.", "The formation energy is relative to ω-Zr (lower in r²SCAN than its usual form), fcc Cu and α-Ga.", "Our list of phases has no other structure of this formula, so none was compared."], "values": {"formation_energy_eV_per_atom": -0.357, "energy_above_hull_meV_per_atom": 39, "cohesive_energy_eV_per_atom": 5.21, "band_gap_eV": 0.0, "states_at_fermi_level_per_eV_per_atom": 1.01, "unenhanced_sommerfeld_coefficient_mJ_per_K2_per_mol_of_atoms": 2.38, "density_g_per_cm3": 6.85, "volume_Å3_per_atom": 20.2, "magnetic_order": "none", "dimensions_of_bonding": 3, "is_polar": false, "nearest_neighbours_Å": {"Zr–Cu": 2.67, "Zr–Ga": 2.92}, "neighbours": {"Zr1": "4 Ga at 2.94 Å, 8 Zr (2 at 3.14, 4 at 3.26 and 2 at 3.45 Å) and 1 Cu at 3.15 Å", "Zr2": "2 Cu at 2.67 Å, 2 Ga at 2.92 Å and 10 Zr at 3.14 to 3.52 Å", "Cu": "9 Zr (6 at 2.67 and 3 at 3.15 Å)", "Ga": "9 Zr (3 at 2.92 and 6 at 2.94 Å)"}, "shortest_distances_of_other_pairs_Å": {"Cu–Cu": 3.45, "Ga–Ga": 3.45}, "lowest_mixture_of_other_formulas": [{"formula": "Zr2Ga", "space_group": "I4/mcm", "share_of_atoms": 0.667, "formation_energy_eV_per_atom": -0.53, "structure_is_from": "the Materials Project"}, {"formula": "Zr2Cu", "space_group": "I4/mmm", "share_of_atoms": 0.333, "formation_energy_eV_per_atom": -0.128, "structure_is_from": "the Materials Project"}], "energy_above_that_mixture_meV_per_atom": 39}, "structure": {"cell": {"a": 7.798, "c": 3.453}, "sites": [["Zr", "3f", 0.4035, 0, 0], ["Zr", "3g", 0.7393, 0, 0.5], ["Cu", "1a", 0, 0, 0], ["Ga", "2d", "1/3", "2/3", 0.5]], "relaxed_in": "r²SCAN", "before_relaxation": {"source": "a calculated one from the Alexandria database", "space_group": "P-62m", "cell": {"a": 7.831, "c": 3.46}, "sites": [["Zr", "3f", 0.403, 0, 0], ["Zr", "3g", 0.7375, 0, 0.5], ["Cu", "1a", 0, 0, 0], ["Ga", "2d", "1/3", "2/3", 0.5]]}}, "notes_on_the_results": {"notes": ["The relaxed crystal is itself among the listed phases, one from Alexandria.", "No lower state came from starting with parallel or opposed spins."]}, "run_times": {"relaxation_and_ground_state": ["The learned potential PET-MAD, first guess at the structure, which DFT may not use (9 atoms): 17 s on 4 vCPUs (AMD EPYC).", "r²SCAN single point, 13 runs (9 atoms): from 12 s (250 k-points, light settings) to 35 s (250 k-points, spin-polarised, light settings) on 4 vCPUs (AMD EPYC), summing to 5.0 min.", "r²SCAN single point, 4 runs (18 atoms, spin-polarised, light settings): from 28 s (5×5×5 k-mesh) to 37 s (180 k-points) on 16 vCPUs (AMD EPYC), summing to 2.2 min.", "r²SCAN relaxation (9 atoms, 275 k-points, 4 steps): 18 s on 4 vCPUs (AMD EPYC).", "r²SCAN relaxation (9 atoms, 686 k-points, 4 steps): 16 s on 16 vCPUs (AMD EPYC).", "r²SCAN single point with band energies (9 atoms, 300 k-points, bands at 140 k-points): 17 s on 16 vCPUs (AMD EPYC).", "Together these used 67 vCPU-minutes."]}}